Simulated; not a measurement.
{"formula": "NiPt2Zn", "space_group": "Pmmm", "property": "Bader charges", "method": {"name": "r²SCAN, with Bader's analysis of the density", "program": "our DFT code", "known_error": "In our tests on over 100 crystals, our DFT code's and VASP's mean charges of an element differed by 0.01 e in the median, and by about 0.3 e at most, in perchlorates, where our DFT code's match a calculation with all the electrons."}, "notes": ["A Bader charge is not an oxidation state: in a salt it's usually smaller, and in an alloy it also counts how the atoms share the space.", "Our own script averages the atoms' charges, and gives any maximum of the density on a bond between two like atoms of a non-metal or metalloid to those atoms.", "Electrons between the atoms, as in an electride, count as an atom's unless the density has a maximum there.", "The values leave out spin–orbit coupling.", "The remaining notes are on the crystal's structure and ground state.", "r²SCAN can give a metal moments that are too large, or that the real one lacks, and can choose the wrong order."], "caution": "The crystal's structure or ground state is in some doubt; see the notes after the results.", "structure": {"cell": {"a": 2.793, "b": 3.543, "c": 5.531}, "sites": [["Ni", "1a", 0, 0, 0], ["Pt", "2t", 0.5, 0.5, 0.2458], ["Zn", "1c", 0, 0, 0.5]], "relaxed_in": "r²SCAN", "starting_structure": "a calculated one from the Alexandria database"}, "values": {"mean_charges_e": {"Ni": 0.45, "Pt": -0.56, "Zn": 0.67}, "mean_basin_volumes_Å3": {"Ni": 10.1, "Pt": 17.4, "Zn": 9.9}}, "ground_state": {"method": "r²SCAN", "program": "our DFT code", "energy_above_hull_meV_per_atom": 22, "magnetic_order": "antiferromagnetic", "kind_of_order_is_decided_in_this_method": false}, "notes_on_the_results": {"notes": ["The remaining notes are on the crystal's structure and ground state.", "Another structure of this formula, one from Alexandria in space group Cmmm, lies 16 meV per atom below the crystal.", "The magnetic order is undecided, since the lowest states are too close to rank with confidence."]}, "run_times": {"this_property": ["Our DFT code, r²SCAN single point with Bader charges (8 atoms, 1,920 k-points, spin-polarised): 75 s on 16 vCPUs (Intel Xeon)."]}}